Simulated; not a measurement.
{"formula": "TiTaO4", "space_group": "Pc", "property": "orbital make-up of the electronic states", "method": {"name": "r²SCAN+U (U = 1.4 eV on Ti), with Löwdin's projections of the states", "program": "our DFT code", "known_error": "In our tests on eleven compounds of Cr to Ni, VASP's U, which acts on other orbitals than our DFT code's, gave the d states 1 to 9 points more of the valence edge, in one made the lowest empty state another band's, and moved the d states' centre up by up to 0.4 eV and the anion's p down by up to 0.6 in the five where those were compared, while another choice of orbitals often changes a share by 10 to 60% of itself."}, "notes": ["Our DFT code projects the states on free atoms' orbitals, made orthogonal by Löwdin's method, and our own script averages over energy, so counts and shares are approximate.", "A shell's centre is the mean energy of the middle 80% of its filled states, over all its element's atoms, and its marks are the means around their 10% and 90% points. Its count includes its share of the bonds, so a formally empty shell has one too.", "What a shell has below the lowest energy that is counted, as in the 2s bands of N, O and F, is left out, so its count can be short.", "Energies are from the valence-band top, and states are counted down to −12 eV. A shell may have gaps between its marks, so its centre is a mean and needn't be a level. Weight in a distant band can pull a mark far out, and the centre too.", "The U lowers the filled states of the shell that it acts on and raises the empty ones, so these figures depend on its size.", "The shares of the highest filled and the lowest empty state are means over any states that are degenerate with them. Those within 0.3 eV can differ, since a flatter band nearby can outweigh that state.", "The rest of the states lies in shells that aren't named, such as most elements' outer s, or in no orbital, as between the atoms. Most metals' empty p shells aren't projected on, so their neighbours' counts and shares take in part of that weight.", "These states are calculated without spin–orbit coupling, which would split Ta 5d.", "The remaining notes are on the crystal's structure and ground state.", "r²SCAN+U can choose the wrong magnetic order, or give one to a crystal that really has none.", "A U can give moments to a compound with one d electron that really has none, as it does the metal SrVO₃, and VO₂, whose ions really pair.", "With a U, an order of the d orbitals can distort a crystal far more than it really does."], "caution": "The crystal's structure or ground state is in some doubt; see the notes after the results.", "values": {"filled_shells": {"Ti 3d": {"electrons_per_atom": 2.1, "centre_eV": -3.28, "lower_mark_eV": -6.9, "upper_mark_eV": -0.1}, "Ta 5d": {"electrons_per_atom": 2.3, "centre_eV": -6.29, "lower_mark_eV": -7.4, "upper_mark_eV": -4.0}, "O 2p": {"electrons_per_atom": 4.9, "centre_eV": -4.98, "lower_mark_eV": -7.1, "upper_mark_eV": -3.2}}, "shares_within_0.3_eV_of_the_valence_band_top_percent": {"Ti 3d": 82, "O 2p": 11, "Ta 5d": 5, "the rest": 2}, "shares_within_0.3_eV_of_the_conduction_band_bottom_percent": {"Ti 3d": 63, "Ta 5d": 29, "O 2p": 6, "the rest": 2}, "shares_of_the_highest_filled_state_percent": {"Ti 3d": 85, "O 2p": 11, "Ta 5d": 3, "the rest": 1}, "shares_of_the_lowest_empty_state_percent": {"Ti 3d": 62, "Ta 5d": 31, "O 2p": 5, "the rest": 2}, "other_spins_edge_below_the_valence_band_top_eV": 2.75, "other_spins_edge_above_the_conduction_band_bottom_eV": 0.35, "top_and_bottom_have_opposite_spins": false}, "structure": {"cell": {"a": 4.717, "b": 5.646, "c": 5.087, "beta": 90.26}, "sites": [["Ti", "2a", 0, 0.1607, 0], ["Ta", "2a", 0.4985, 0.3247, 0.4963], ["O", "2a", 0.228, 0.1251, 0.6562], ["O", "2a", 0.2728, 0.3814, 0.1671], ["O", "2a", 0.7132, 0.3904, 0.8193], ["O", "2a", 0.7605, 0.111, 0.3436]], "relaxed_in": "r²SCAN+U (U = 1.4 eV on Ti)", "starting_structure": "a calculated one from the Open Quantum Materials Database"}, "ground_state": {"method": "r²SCAN+U", "program": "our DFT code", "energy_above_hull_meV_per_atom": 0, "magnetic_order": "ferromagnetic", "kind_of_order_is_decided_in_this_method": false}, "notes_on_the_results": {"notes": ["The remaining notes are on the crystal's structure and ground state.", "The crystal's relaxation began in space group P2/c with 12 atoms in the primitive cell, and didn't keep that symmetry.", "The magnetic order is undecided, since the lowest states are too close to rank with confidence.", "The gap depends on the order: in r²SCAN+U and on the same k-points, another state, with opposed spins and no net moment, has a gap that is 0.20 eV wider.", "The electrons with a U may settle in several states, and this is the lowest that a search found in this cell."]}, "run_times": {"this_property": ["Our DFT code, r²SCAN+U single point with density of states (12 atoms, 150 k-points, 1,320-point k-mesh for the density of states, spin-polarised): 55 s on 16 vCPUs (AMD EPYC)."]}}